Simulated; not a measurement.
{"formula": "C14H26N4", "space_group": "P-1", "property": "effective masses", "method": {"name": "r²SCAN+rVV10 without spin–orbit coupling or phonons, as the bare bands' conductivity masses, averaged over each edge's carriers at 300 K", "program": "The DFT code and BoltzTraP2 26.3.1"}, "notes": ["A carrier's mass is the harmonic mean over directions.", "The distance to the next band is the least at one k-point, among the states within 0.1 eV of the edge.", "A density-of-states mass gives the effective density of states at 300 K, and can lie under the conductivity mass where a band isn't parabolic.", "Values are capped at 50 mₑ. A heavier mass is only rough, and the interpolation's noise can make it far too light.", "Coordinates of k are in the reciprocal axes of the conventional cell.", "The remaining notes are on the crystal's structure and ground state.", "In a crystal of molecules, the gap in r²SCAN+rVV10 was typically 35 to 45% narrower than by G₀W₀ in our tests."], "structure": {"cell": {"a": 4.707, "b": 6.045, "c": 12.365, "alpha": 84.11, "beta": 89.38, "gamma": 74.92}, "sites": [["C", "2i", 0.0374, 0.4154, 0.3626], ["C", "2i", 0.0847, 0.4948, 0.2441], ["C", "2i", 0.1255, 0.1488, 0.138], ["C", "2i", 0.2418, 0.1835, 0.405], ["C", "2i", 0.245, 0.986, 0.3369], ["C", "2i", 0.36, 0.0191, 0.2214], ["C", "2i", 0.3707, 0.5723, 0.9723], ["H", "2i", 0.0355, 0.9526, 0.8689], ["H", "2i", 0.0228, 0.9607, 0.3326], ["H", "2i", 0.0701, 0.5465, 0.4125], ["H", "2i", 0.0321, 0.3245, 0.7742], ["H", "2i", 0.1934, 0.5888, 0.6287], ["H", "2i", 0.1835, 0.1369, 0.4887], ["H", "2i", 0.2221, 0.1654, 0.0569], ["H", "2i", 0.3182, 0.4812, 0.2293], ["H", "2i", 0.276, 0.7399, 1.0013], ["H", "2i", 0.3835, 0.827, 0.3793], ["H", "2i", 0.4671, 0.2024, 0.4093], ["H", "2i", 0.4581, 0.852, 0.1919], ["H", "2i", 0.537, 0.1062, 0.2228], ["N", "2i", 0.0321, 0.6259, 0.8333], ["N", "2i", 0.2641, 0.4963, 0.8915]], "relaxed_in": "r²SCAN+rVV10", "starting_structure": "a measured one from the Crystallography Open Database"}, "values": {"electron_mass_mₑ": 4.0, "electron_masses_by_direction_mₑ": {"along a": 1.8, "at 5° from the normal to the ac plane": 6.0, "normal to the ab plane": "over 50"}, "electron_density_of_states_mass_mₑ": 4.0, "effective_density_of_conduction_states_at_300_K_per_cm3": 2e+20, "conduction_bottom_at": "zone-boundary point k = (0.5, 0.5, 0)", "distance_to_the_next_conduction_band_eV": 1.14, "hole_mass_mₑ": 7.1, "hole_masses_by_direction_mₑ": {"at 17° from b": 5.0, "at 25° from [1−11]": 6.5, "at 27° from [11−1]": 14}, "hole_density_of_states_mass_mₑ": 5.8, "effective_density_of_valence_states_at_300_K_per_cm3": 3.5e+20, "valence_top_at": "zone-boundary point k = (0, 0, 0.5)", "distance_to_the_next_valence_band_eV": 1.66}, "ground_state": {"method": "r²SCAN+rVV10", "program": "dft", "energy_above_hull_meV_per_atom": 160, "magnetic_order": "none"}, "notes_on_the_results": {"notes": ["Electrons, whose edge lies at the zone-boundary point k = (0.5, 0.5, 0): 1.77 mₑ along a, 5.97 at 5° from the normal to the ac plane and 78 normal to the ab plane, with a harmonic mean of 4.03. Their density-of-states mass, with all bands and valleys, is 4.01 mₑ. At the edge's own wavevector, the next band lies 1.59 eV higher. Among the states within 0.1 eV of the edge, that vertical distance falls to about 1.14 eV.", "The remaining notes are on the crystal's structure and ground state.", "Its volume ends 6% smaller than in the measured structure from which it began. The calculation leaves out thermal and zero-point expansion."], "on_the_method": {"known_error": "We have no test on crystals of molecules or on bands as narrow as its electrons' and holes', whose masses depend strongly on the functional, and whose real carriers often hop as small polarons."}}, "run_times": {"this_property": ["r²SCAN+rVV10 single point with band energies, 5 runs (44 atoms, 30 k-points): from 10 s (bands at 86 k-points) to 29 s (bands at 320 k-points) on 16 vCPUs (AMD EPYC), summing to 91 s.", "BoltzTraP2, band interpolation and Boltzmann transport (44 atoms, 2 bands, 416 irreducible k-points): 7 s on 4 vCPUs (AMD EPYC).", "Together these used 25 vCPU-minutes."]}}